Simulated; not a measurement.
{"step": "RuOF* → RuO* + F*", "covered_by": "N*, 6 in the cell, or 5.9 a nm²", "face": "Ru(0001)", "about": "Part of a network of reactions for the thermal atomic layer deposition of Ru on itself. The slab was cut from the crystal at rev-vdW-DF2's lattice (a = 2.711, c = 4.276 Å), and is 6.4 Å thick, with its lowest 50% of atoms held. In rev-vdW-DF2's tests of this slab with Cl, CO and an adatom, a finer k-mesh than the energies' moved an energy of adsorption by up to 0.01 eV (0.5%), a wider cell (where the site was the same) by 0.01 eV (0.6%), and more held layers by 0.07 eV (3.3%), where the percentages are of those energies' mean size.", "method": "Plane-wave PAW DFT in our DFT code. rev-vdW-DF2 made the structures and vibrations, from starts that learned potentials proposed, and r²SCAN+rVV10, optB88-vdW and RPBE are single points on those structures. optB88-vdW is close kin to rev-vdW-DF2, so their agreement shows little. RPBE has no dispersion, so it binds large fragments too weakly, to the slab and to each other. A star marks what is adsorbed. Energies are electronic, with no zero-point energy unless they say so. PET-MAD ran with D3 dispersion. The slab is Ru64, with its lowest 32 atoms held, in a cell of 1.02 nm² by 22.5 Å, with a dipole correction. Its k-mesh is 2×2 shifted for structures and 3×3 shifted for energies, which are extrapolated from a Gaussian smearing of 0.2 eV. Each energy had a search for lower electronic states. rev-vdW-DF2's also tested for a magnet, and the other methods have spin only where it found one. In a bond or a structure the slab's atoms are marked (s) and the layer's (l), and z is from the slab's highest atom under the layer alone. Atoms count as bonded within 1.22 times the sum of their covalent radii plus 0.1 Å, and hollows of different stacking aren't told apart. Wavenumbers are with the slab held still, so by the reduced mass the stretch of a bond to one of its atoms is too low, by up to about half where that atom is much the lighter. The layer is held still too, so the stretch of a heavy atom's bond to one of its light atoms can be several times too low. The layer's copies are spectators, and whatever the equation names is added to them. Every structure has that same count, which stay whole on the slab but are arranged anew, and its energy is taken against the layer alone, as its own search arranged it, which needn't be the lowest way. What is added can squeeze the spectators into the rest of a small cell, which can cost more than on a wide face at this coverage. Only a metal atom that is added, bare or in a complex, may bond to spectators, and not if one of its ligands is their like. Any other bond to one counts as another species, and so as another step. Whether such a layer would form, or last at a process's temperature, isn't tested here. Each reactant and product is at its lowest found, in a cell of its own with the whole layer.", "the_layer_alone_in_rev-vdW-DF2": {"copies_by_their_bonds": {"N to 3 Ru": 6}}, "search": "The learned potential PET-MAD began 18 scans and 40 guesses with the bonds half made, tried tops in 80 further arrangements of the spectators, and refined the lowest. DFT tried 3 of its lowest paths, and a lower one may exist. Moves between sites, of the spectators too, are taken to be faster than the step.", "known_errors": ["Against 15 barriers of small molecules on Ru, Rh, Ir and NiAl, derived from measurements (three are those of functionals that match molecular beams, one of them RPBE), the mean absolute error was 0.41 eV (46% of the mean size) in rev-vdW-DF2, 0.50 (55%) in r²SCAN+rVV10, 0.35 (39%) in optB88-vdW and 0.16 (18%) in RPBE. On average rev-vdW-DF2 put the 7 from the gas 0.56 eV (77%) too low, the 5 splittings on the surface 0.29 eV (31%) too low and the 3 recombinations 0.28 eV (22%) too high. In rev-vdW-DF2, 29 differences between them of over 0.2 eV (0.87 on average) were 58% off, and 86% had the right sign. So rev-vdW-DF2 missed our pass mark (0.2 eV and 25%, with differences under 50% off and 85% right in sign). RPBE met it. Trends between faces are barely tested. No measured case had a halogen, a precursor or a large ligand, or was on Mo or a silicide.", "In all 26 whole reactions that were checked against tabulated enthalpies (of metal halides, carbonyls and RuO₄), all four methods put the way from the gaseous precursor to the film too far uphill, by a mean 1.6 to 1.9 eV a molecule (47% to 57% of the mean size). Their spread doesn't show this error, and how it's shared among the steps is unknown.", "That check is of clean faces. Among spectators only two values were checked, water's binding among O on Ru and CO's barrier to burning among O on Rh (with 0.44 of a layer, against the measured 0.5), and the mean absolute error was 0.18 eV (20% of the mean size) in rev-vdW-DF2, 0.33 (37%) in r²SCAN+rVV10, 0.18 (21%) in optB88-vdW and 0.27 (30%) in RPBE. These are too few for a pass.", "A lower arrangement may exist. A fragment that is no step's reactant has seldom had such a start.", "Of 161 random states and tops on covered faces, a search twice as long from another seed found one lower by over 0.1 eV for 29 (18%), by 1.12 eV at most, and only a higher one for 25. It found one for 1 of the 2 that had none.", "In 14 random cases with no spin in the narrower cells, VASP's r²SCAN+rVV10 gave the saddles' heights over their two ends within 0.008 eV of this program's on average (1.0% of their mean size), and 0.04 eV at worst."], "outcome": "The top is a saddle that was converged on DFT's forces, with a negative curvature along its mode. DFT relaxations from its two sides gave the structures before and after it. Those could stop at 0.05 eV/Å, so either may be a shelf and no true minimum.", "top_above_the_reactants_eV": {"covered": {"rev-vdW-DF2": 1.03, "r²SCAN+rVV10": 1.16, "optB88-vdW": 1.03, "RPBE": 1.28, "range": "0.25 eV, 22% of their mean size (0.13 eV without RPBE)"}, "clean": {"rev-vdW-DF2": 0.83, "r²SCAN+rVV10": 0.77, "optB88-vdW": 0.82, "RPBE": 0.98}}, "top_above_the_products_eV": {"covered": {"rev-vdW-DF2": 1.24, "r²SCAN+rVV10": 1.21, "optB88-vdW": 1.21, "RPBE": 1.53, "range": "0.32 eV, 25% of their mean size (0.03 eV without RPBE)"}, "clean": {"rev-vdW-DF2": 0.42, "r²SCAN+rVV10": 0.37, "optB88-vdW": 0.41, "RPBE": 0.6}}, "reaction_energy_eV": {"covered": {"rev-vdW-DF2": -0.21, "r²SCAN+rVV10": -0.05, "optB88-vdW": -0.18, "RPBE": -0.25, "range": "0.20 eV, 116% of their mean size (0.16 eV without RPBE)", "signs": "agree"}, "clean": {"rev-vdW-DF2": 0.42, "r²SCAN+rVV10": 0.41, "optB88-vdW": 0.41, "RPBE": 0.38}}, "rise_of_the_top_from_the_clean_face_eV": {"rev-vdW-DF2": 1.23, "r²SCAN+rVV10": 1.39, "optB88-vdW": 1.23, "RPBE": 1.37, "range": "0.16 eV, 12% of their mean size (0.16 eV without RPBE)", "signs": "agree"}, "rates": {"about": "By transition-state theory, at kT/h over the highest in free energy of the top and the two sides, with no tunnelling, diffusion or count of equivalent paths. Where two fragments meet, a constant is per site, and is to be multiplied by both coverages. The adsorbate's atoms vibrate harmonically on a rigid slab, with imaginary modes and those under 50 cm⁻¹ raised to that, which understates the entropy of what is loosely bound. They leave out the layer's own vibrations and the entropy of its arrangements.", "°C": [200, 300, 400], "forward": {"rev-vdW-DF2_zero_point_change_to_the_top_eV": -0.01, "rev-vdW-DF2_prefactor_over_the_top_at_300_°C_per_s": "1.1e+12", "log10_rate_constant_per_s": {"rev-vdW-DF2": [1.2, 3.1, 4.4], "r²SCAN+rVV10": [-0.2, 1.9, 3.4], "optB88-vdW": [1.2, 3.1, 4.5], "RPBE": [-1.5, 0.9, 2.5], "range": [2.7, 2.2, 2.0], "range_without_RPBE": [1.4, 1.2, 1.1]}}, "backward": {"rev-vdW-DF2_zero_point_change_to_the_top_eV": -0.02, "rev-vdW-DF2_prefactor_over_the_top_at_300_°C_per_s": "1.5e+12", "log10_rate_constant_per_s": {"rev-vdW-DF2": [-0.8, 1.4, 3.0], "r²SCAN+rVV10": [-0.6, 1.7, 3.2], "optB88-vdW": [-0.5, 1.7, 3.3], "RPBE": [-4.0, -1.2, 0.8], "range": [3.5, 2.9, 2.5], "range_without_RPBE": [0.3, 0.3, 0.3]}}}, "in_rev-vdW-DF2": {"apart": {"RuOF*": "Ru to 3 Ru; O to 1 Ru", "RuO*": "Ru to 3 Ru; Ru to a spectator's N (×2)", "F*": "F to 1 Ru"}, "along_the_path": {"before": {"eV_against_the_top_on_the_structures_mesh": -0.1, "parting_Ru1–F2_Å": 2.1, "bonded": "Ru to 3 Ru; F to 1 Ru; O to 1 Ru; Ru to a spectator's N"}, "top": {"eV_against_the_top_on_the_structures_mesh": 0.0, "parting_Ru1–F2_Å": 2.6, "bonded": "Ru to 3 Ru; F to 1 Ru; O to 1 Ru; Ru to a spectator's N"}, "after": {"eV_against_the_top_on_the_structures_mesh": -0.26, "parting_Ru1–F2_Å": 3.28, "bonded": "Ru to 3 Ru; F to 1 Ru; O to 2 Ru; Ru to a spectator's N"}}, "at_the_top": {"bonds_to_the_slab_Å": {"Ru1–Ru(s)": [2.49, 2.55, 2.67], "F2–Ru(s)": [2.01], "O3–Ru(s)": [1.97]}, "own_bonds_Å": {"Ru1–O3": 1.85}, "bader_charge_e": -0.55, "bader_charges_e": {"Ru1": 0.86, "F2": -0.63, "O3": -0.77}, "work_function_eV": {"the_layer_alone": 5.84, "with_it": 5.79}, "wavenumbers_cm-1": "24i 86 129 153 173 238 387 406 619", "to_the_nearest_spectators_Å": ["Ru1–N(l) 1.87", "O3–N(l) 3.23", "F2–N(l) 3.42"], "structure_Å": "Ru1 0.00 0.00 1.90; F2 0.05 -2.60 1.89; O3 1.84 -0.24 1.88; Ru(s) -1.31 -0.62 -0.13; Ru(s) 1.56 -0.59 -0.04; Ru(s) 0.14 1.86 -0.01; Ru(s) 0.11 -2.85 -0.10; N(l) -1.43 1.02 1.26; N(l) 4.26 -2.19 1.01; N(l) -2.71 -4.38 0.98"}}, "run_times": ["a search for a fragment's layers with the learned potential PET-MAD (84 atoms): 798 s on 16 vCPUs (AMD EPYC).", "anneals by molecular dynamics, and relaxations with a learned potential, and not DFT (70 atoms): 89 s on one shared H100.", "relaxations with a learned potential, and not DFT (70 atoms): 1 s on one shared H100.", "rev-vdW-DF2 relaxation of a slab in our DFT code, 4 runs (70 atoms): 25 to 33 s each on 16 vCPUs (AMD EPYC).", "rev-vdW-DF2 single point on a slab in our DFT code, with a search for lower electronic states, 3 runs (70 to 73 atoms): 19 to 291 s each on 16 vCPUs (AMD EPYC).", "a search for a fragment's poses with the learned potential PET-MAD (67 atoms): 447 s on 16 vCPUs (AMD EPYC).", "a search for a step's saddles with the learned potential PET-MAD, 2 runs (67 to 73 atoms): 680 to 1,076 s each on 16 vCPUs (AMD EPYC).", "a search for a fragment's poses among spectators with the learned potential PET-MAD (73 atoms): 139 s on 16 vCPUs (AMD EPYC).", "rev-vdW-DF2 search for a saddle and its ends in our DFT code, with the learned potential PET-MAD choosing the steps (73 atoms): 1,697 s on 16 vCPUs (Intel Xeon).", "r²SCAN+rVV10 single point on a slab in our DFT code, with a search for lower electronic states, 2 runs (70 to 73 atoms): 133 to 139 s each on 16 vCPUs (AMD EPYC).", "optB88-vdW single point on a slab in our DFT code, with a search for lower electronic states, 2 runs (70 to 73 atoms): 35 to 43 s each on 16 vCPUs (AMD EPYC).", "RPBE single point on a slab in our DFT code, with a search for lower electronic states, 2 runs (70 to 73 atoms): 33 to 45 s each on 16 vCPUs (AMD EPYC).", "rev-vdW-DF2 force constants of an adsorbate by finite differences in our DFT code (73 atoms): 351 s on 16 vCPUs (AMD EPYC)."]}